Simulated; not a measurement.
{"formula": "BaSm2CuO5", "space_group": "Pnma", "property": "band gap and magnetic moments under pressure", "method": {"name": "r²SCAN, from cells of slightly less and more volume with the shape and atoms relaxed, at 0 K", "program": "our DFT code", "known_error": "In our tests of r²SCAN on nine mostly stiff crystals without moments, the gap's dE/d ln V was on average 1.0 eV from the measured one and its dE/dP 7 meV per GPa, though a soft crystal's error per GPa can be many times that, and those tests say nothing of a magnet's slopes; none of those tests used our PAW files with 4f in the core."}, "notes": ["With 4f held in the core, the band edges are those of the other electrons, and the real crystal may have a 4f level between them.", "The remaining notes are on the crystal's structure and ground state.", "Sm is calculated as trivalent, with its 4f electrons held in the core, so their moment and levels are left out. Its PAW file is pslibrary's, regenerated with an added f projector that was set by agreement with VASP.", "Sm's empty 4f level may really lie below the conduction band, and narrow the gap.", "r²SCAN can choose the wrong magnetic order, or give one to a crystal that really has none."], "caution": "Some of these results are doubtful; see the notes after them.", "structure": {"cell": {"a": 12.366, "b": 5.757, "c": 7.298}, "sites": [["Ba", "4c", 0.0935, 0.25, 0.0679], ["Sm", "4c", 0.2118, 0.25, 0.6123], ["Sm", "4c", 0.4256, 0.25, 0.895], ["Cu", "4c", 0.3391, 0.25, 0.2823], ["O", "4c", 0.4019, 0.25, 0.5751], ["O", "8d", 0.0675, 0.5111, 0.6678], ["O", "8d", 0.2277, 0.0083, 0.349]], "relaxed_in": "r²SCAN", "starting_structure": "a measured one from the Crystallography Open Database"}, "values": {"gap_slope_with_pressure_meV_per_GPa": 0.8, "gap_slope_with_log_volume_eV": -0.1, "least_direct_gap_slope_with_log_volume_eV": 0.14, "log_moment_slope_with_log_volume": 0.05, "hydrostatic_bulk_modulus_GPa": 124}, "ground_state": {"method": "r²SCAN", "program": "our DFT code", "energy_above_hull_meV_per_atom": 0, "band_gap_eV": 1.59, "magnetic_order_without_4f_moments": "antiferromagnetic"}, "notes_on_the_results": {"notes": ["With 2% less and more volume (steps of 0.02 in ln V), and the shape and atoms relaxed, in the same magnetic order, the pressure changes by +2.61 and −2.35 GPa, which is a bulk modulus of 124 GPa. Each 1% of volume changes a by 0.27%, b by 0.25% and c by 0.48%.", "The r²SCAN gap changes by −2 meV when squeezed and by −5 meV when stretched, so dE/d ln V is −0.10 eV and dE/dP is 0.8 meV per GPa. The two sides differ, so that slope is rough.", "The least direct gap changes by −6 meV when squeezed and by 0 meV when stretched, so its dE/d ln V is 0.14 eV and its dE/dP is −1.2 meV per GPa. The two sides differ, so that slope is rough.", "The integral of the spin density's size, which is 0.13 μB per atom, changes by −0.10% when squeezed and by +0.11% when stretched, so d ln m/d ln V is 0.05.", "A slope of under 1 eV in the volume is within the method's error, so even its sign is unsure.", "The remaining notes are on the crystal's structure and ground state.", "Without a U, the gap in r²SCAN of a compound with moments on an open d shell can be several times too narrow."]}, "run_times": {"this_property": ["Our DFT code, r²SCAN relaxation in a fixed cell, 7 runs (72 atoms, 45 k-points, spin-polarised): from 1.7 min (2 steps) to 2.9 min (5 steps) on 16 vCPUs (AMD EPYC), summing to 17 min.", "Our DFT code, r²SCAN single point with band energies, 3 runs (72 atoms, 45 k-points, spin-polarised): from 2.3 min (bands at 31 k-points) to 2.9 min (bands at 30 k-points) on 16 vCPUs (AMD EPYC), summing to 7.8 min.", "Together these used 6.5 vCPU-hours."]}}